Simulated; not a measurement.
{"material": "Si/Si₀.₈₇₅Ge₀.₁₂₅ on Si₀.₈₇₅Ge₀.₁₂₅(001)", "family": "junctions of silicon, germanium and tin", "design": {"substrate": "Si0.875Ge0.125", "face": "001", "first": "Si", "second": "Si0.875Ge0.125"}, "junction": "Si/Si₀.₈₇₅Ge₀.₁₂₅ on Si₀.₈₇₅Ge₀.₁₂₅(001)", "substrate": "Si0.875Ge0.125", "face": "001", "method": "VASP. Each layer is strained to the substrate's lattice and relaxed in r²SCAN+rVV10. Its band edges are HSE06's, plus the shift that spin–orbit coupling gives the valence edge in r²SCAN. A superlattice of the two, relaxed in r²SCAN, lines them up. An alloy's conduction edge is the centre of its lowest unfolded valley. Its valence edge comes from the centre of its cell's three top levels, split again by the standard three-band formula, with its parents' calculated splitting under this strain and the cell's own strength of spin–orbit coupling.", "check_against_measurements": {"summary": "Against 19 measured junctions on (001), the barrier for holes missed by 0.10 eV on average, which passed narrowly. Most were measured by only one laboratory each, 17 have pure silicon as one side, and only three differ in tin, by up to 10%. The four barriers for electrons all join silicon to alloys with at most 35% germanium, so those in germanium-rich or tin alloys are unchecked, as are junctions of germanium with its tin alloys, the (110) face and the gaps.", "properties": {"barrier for holes": {"bar": "met", "least_change_taken_as_resolved": "0.2 eV"}, "barrier for electrons": {"bar": "missed, with only four measured junctions against the six needed, though those were 0.05 eV off on average", "least_change_taken_as_resolved": "0.2 eV"}}}, "limits": "The atoms are at rest and the interfaces abrupt. Each layer is taken as coherent and uniform, whether or not it could be grown so. This method's gaps are mostly too small, by up to about 0.3 eV in cubic III–V compounds, 0.5 in cubic II–VI ones and 0.9 in ZnO, so it can close a narrow gap that is really open. Against the centre of the top levels in cells of 256 atoms, in r²SCAN without spin–orbit coupling, an alloy's valence edge was mostly within 0.04 eV, but up to 0.12 too low in alloys of very unlike anions, whose highest, partly localised level lay up to 0.18 above it. The small cell also mixes the valleys, so the conduction edge can lie 0.3 eV above the cell's lowest level, and is then uncertain by about 0.1.", "definition": "A barrier is the step in energy that a carrier meets in passing from the first layer into the second, as the mean of the superlattice's two interfaces. For electrons it is the second layer's conduction edge less the first's, and for holes the first layer's valence edge less the second's.", "barriers_eV": {"HSE06": {"electrons": 0.1, "holes": -0.054}, "HSE06 with spin–orbit coupling": {"electrons": 0.1, "holes": -0.076}}, "alignment_as_calculated": "of type II, with electrons in the first layer and holes in the second, whose edges lie 0.97 eV apart, though its smaller barrier is near enough to zero for the method's error to change the type", "first_layer": {"material": "Si", "cell": "four atoms", "unstrained_a_by_Vegards_law_A": 5.432, "mean_strain_in_plane_percent": 0.5, "strain_along_growth_axis_percent": -0.37, "mean_tensile_stress_in_plane_GPa": 0.9, "mean_bond_lengths_A": {"Si–Si": 2.357}, "band_gap_eV": {"HSE06": 1.053, "HSE06 with spin–orbit coupling": 1.047}, "HSE06_valleys_above_conduction_edge_eV": {"Δ": [0.08, 0.08, -0.0], "X": [0.23, 0.23, 0.16], "L": [1.11, 1.11, 1.11, 1.11], "Γ": [2.2]}, "r2SCAN_splitting_of_top_two_valence_bands_eV": 0.054, "structure_before_relaxing": {"cell_A": [[3.86, 0.0, 0.0], [0.0, 3.86, 0.0], [0.0, 0.0, 5.407]], "symbols": ["Si", "Si", "Si", "Si"], "positions_A": [[0.0, 0.0, 0.676], [1.93, 0.0, 2.028], [1.93, 1.93, 3.379], [0.0, 1.93, 4.731]]}, "structure_after_relaxing": {"cell_A": [[3.86, 0.0, 0.0], [0.0, 3.86, 0.0], [0.0, 0.0, 5.412]], "symbols": ["Si", "Si", "Si", "Si"], "positions_A": [[-0.0, -0.0, 0.676], [1.93, -0.0, 2.029], [1.93, 1.93, 3.382], [0.0, 1.93, 4.735]]}}, "second_layer": {"material": "Si0.875Ge0.125", "cell": "one special quasirandom structure of 32 atoms", "unstrained_a_by_Vegards_law_A": 5.459, "mean_strain_in_plane_percent": 0.0, "strain_along_growth_axis_percent": -0.08, "mean_tensile_stress_in_plane_GPa": 0.2, "mean_bond_lengths_A": {"Ge–Ge": 2.427, "Si–Ge": 2.388, "Si–Si": 2.355}, "band_gap_eV": {"HSE06": 1.099, "HSE06 with spin–orbit coupling": 1.071}, "HSE06_valleys_above_conduction_edge_eV": {"Δ": [0.01, 0.01, 0.0], "X": [0.09, 0.13, 0.08], "L": [0.94, 0.93, 0.94, 0.93], "Γ": [2.11]}, "splitting_of_top_two_valence_bands_from_its_parents_under_this_strain_eV": 0.0, "small_cells_own_highest_level_above_the_valence_edge_eV": 0.003, "structure_before_relaxing": {"cell_A": [[7.72, 0.0, 0.0], [0.0, 7.72, 0.0], [0.0, 0.0, 10.918]], "symbols": ["Si", "Si", "Si", "Si", "Si", "Si", "Si", "Si", "Si", "Si", "Si", "Si", "Si", "Si", "Si", "Si", "Si", "Si", "Si", "Ge", "Si", "Ge", "Si", "Ge", "Si", "Si", "Si", "Si", "Si", "Si", "Ge", "Si"], "positions_A": [[0.0, 0.0, 0.682], [1.93, 0.0, 2.047], [1.93, 1.93, 3.412], [0.0, 1.93, 4.777], [0.0, 0.0, 6.141], [1.93, 0.0, 7.506], [1.93, 1.93, 8.871], [0.0, 1.93, 10.236], [0.0, 3.86, 0.682], [1.93, 3.86, 2.047], [1.93, 5.79, 3.412], [0.0, 5.79, 4.777], [0.0, 3.86, 6.141], [1.93, 3.86, 7.506], [1.93, 5.79, 8.871], [0.0, 5.79, 10.236], [3.86, 0.0, 0.682], [5.79, 0.0, 2.047], [5.79, 1.93, 3.412], [3.86, 1.93, 4.777], [3.86, 0.0, 6.141], [5.79, 0.0, 7.506], [5.79, 1.93, 8.871], [3.86, 1.93, 10.236], [3.86, 3.86, 0.682], [5.79, 3.86, 2.047], [5.79, 5.79, 3.412], [3.86, 5.79, 4.777], [3.86, 3.86, 6.141], [5.79, 3.86, 7.506], [5.79, 5.79, 8.871], [3.86, 5.79, 10.236]]}, "structure_after_relaxing": {"cell_A": [[7.72, 0.0, 0.0], [0.0, 7.72, 0.0], [0.0, 0.0, 10.909]], "symbols": ["Si", "Si", "Si", "Si", "Si", "Si", "Si", "Si", "Si", "Si", "Si", "Si", "Si", "Si", "Si", "Si", "Si", "Si", "Si", "Ge", "Si", "Ge", "Si", "Ge", "Si", "Si", "Si", "Si", "Si", "Si", "Ge", "Si"], "positions_A": [[0.004, 0.0, 0.68], [1.923, -0.004, 2.05], [1.906, 1.934, 3.384], [0.007, 1.933, 4.761], [0.028, -0.001, 6.106], [1.923, -0.007, 7.5], [1.907, 1.931, 8.843], [0.005, 1.934, 10.23], [0.007, 3.861, 0.686], [1.923, 3.864, 2.051], [1.926, 5.787, 3.41], [0.004, 5.786, 4.768], [0.004, 3.86, 6.127], [1.923, 3.867, 7.501], [1.926, 5.79, 8.87], [0.027, 5.787, 10.251], [3.856, -0.019, 0.707], [5.798, -0.007, 2.045], [5.814, 1.93, 3.389], [3.853, 1.933, 4.762], [3.832, -0.021, 6.132], [5.797, 0.018, 7.479], [5.814, 1.954, 8.862], [3.857, 1.934, 10.231], [3.853, 3.881, 0.712], [5.798, 3.868, 2.046], [5.794, 5.79, 3.416], [3.856, 5.786, 4.77], [3.856, 3.879, 6.152], [5.797, 3.843, 7.481], [5.793, 5.764, 8.891], [3.832, 5.787, 10.254]]}}, "superlattice_before_relaxing": {"cell_A": [[7.72, 0.0, 0.0], [0.0, 7.72, 0.0], [0.0, 0.0, 32.6]], "symbols": ["Si", "Si", "Si", "Si", "Si", "Si", "Si", "Si", "Si", "Si", "Si", "Si", "Si", "Si", "Si", "Si", "Si", "Si", "Si", "Si", "Si", "Si", "Si", "Si", "Si", "Si", "Si", "Si", "Si", "Si", "Si", "Si", "Si", "Si", "Si", "Si", "Si", "Si", "Si", "Si", "Si", "Si", "Si", "Si", "Si", "Si", "Si", "Si", "Si", "Si", "Si", "Si", "Si", "Si", "Si", "Si", "Si", "Si", "Si", "Si", "Si", "Si", "Si", "Si", "Si", "Si", "Si", "Ge", "Si", "Ge", "Si", "Ge", "Si", "Si", "Si", "Si", "Si", "Si", "Ge", "Si", "Si", "Si", "Si", "Si", "Si", "Si", "Si", "Si", "Si", "Si", "Si", "Ge", "Si", "Si", "Si", "Si"], "positions_A": [[0.0, 0.0, 0.676], [1.93, 0.0, 2.029], [1.93, 1.93, 3.382], [0.0, 1.93, 4.735], [0.0, 0.0, 6.088], [1.93, 0.0, 7.441], [1.93, 1.93, 8.794], [0.0, 1.93, 10.147], [0.0, 0.0, 11.5], [1.93, 0.0, 12.853], [1.93, 1.93, 14.206], [0.0, 1.93, 15.559], [0.0, 3.86, 0.676], [1.93, 3.86, 2.029], [1.93, 5.79, 3.382], [0.0, 5.79, 4.735], [0.0, 3.86, 6.088], [1.93, 3.86, 7.441], [1.93, 5.79, 8.794], [0.0, 5.79, 10.147], [0.0, 3.86, 11.5], [1.93, 3.86, 12.853], [1.93, 5.79, 14.206], [0.0, 5.79, 15.559], [3.86, 0.0, 0.676], [5.79, 0.0, 2.029], [5.79, 1.93, 3.382], [3.86, 1.93, 4.735], [3.86, 0.0, 6.088], [5.79, 0.0, 7.441], [5.79, 1.93, 8.794], [3.86, 1.93, 10.147], [3.86, 0.0, 11.5], [5.79, 0.0, 12.853], [5.79, 1.93, 14.206], [3.86, 1.93, 15.559], [3.86, 3.86, 0.676], [5.79, 3.86, 2.029], [5.79, 5.79, 3.382], [3.86, 5.79, 4.735], [3.86, 3.86, 6.088], [5.79, 3.86, 7.441], [5.79, 5.79, 8.794], [3.86, 5.79, 10.147], [3.86, 3.86, 11.5], [5.79, 3.86, 12.853], [5.79, 5.79, 14.206], [3.86, 5.79, 15.559], [0.004, 0.0, 16.916], [1.923, 7.717, 18.286], [1.906, 1.934, 19.62], [0.007, 1.933, 20.997], [0.028, 7.719, 22.342], [1.923, 7.714, 23.736], [1.907, 1.931, 25.079], [0.005, 1.934, 26.465], [0.007, 3.861, 16.921], [1.923, 3.864, 18.287], [1.926, 5.787, 19.646], [0.004, 5.786, 21.004], [0.004, 3.86, 22.362], [1.923, 3.867, 23.737], [1.926, 5.79, 25.105], [0.027, 5.787, 26.487], [3.856, 7.701, 16.943], [5.798, 7.713, 18.281], [5.814, 1.93, 19.625], [3.853, 1.933, 20.998], [3.832, 7.7, 22.367], [5.797, 0.018, 23.715], [5.814, 1.954, 25.098], [3.857, 1.934, 26.467], [3.853, 3.881, 16.948], [5.798, 3.868, 18.282], [5.794, 5.79, 19.652], [3.856, 5.786, 21.006], [3.856, 3.879, 22.388], [5.797, 3.843, 23.717], [5.793, 5.764, 25.127], [3.832, 5.787, 26.49], [0.004, 0.0, 27.825], [1.923, 7.717, 29.195], [1.906, 1.934, 30.529], [0.007, 1.933, 31.906], [0.007, 3.861, 27.83], [1.923, 3.864, 29.196], [1.926, 5.787, 30.555], [0.004, 5.786, 31.913], [3.856, 7.701, 27.852], [5.798, 7.713, 29.19], [5.814, 1.93, 30.534], [3.853, 1.933, 31.907], [3.853, 3.881, 27.857], [5.798, 3.868, 29.191], [5.794, 5.79, 30.561], [3.856, 5.786, 31.915]]}, "superlattice_after_relaxing": {"cell_A": [[7.72, 0.0, 0.0], [0.0, 7.72, 0.0], [0.0, 0.0, 32.6]], "symbols": ["Si", "Si", "Si", "Si", "Si", "Si", "Si", "Si", "Si", "Si", "Si", "Si", "Si", "Si", "Si", "Si", "Si", "Si", "Si", "Si", "Si", "Si", "Si", "Si", "Si", "Si", "Si", "Si", "Si", "Si", "Si", "Si", "Si", "Si", "Si", "Si", "Si", "Si", "Si", "Si", "Si", "Si", "Si", "Si", "Si", "Si", "Si", "Si", "Si", "Si", "Si", "Si", "Si", "Si", "Si", "Si", "Si", "Si", "Si", "Si", "Si", "Si", "Si", "Si", "Si", "Si", "Si", "Ge", "Si", "Ge", "Si", "Ge", "Si", "Si", "Si", "Si", "Si", "Si", "Ge", "Si", "Si", "Si", "Si", "Si", "Si", "Si", "Si", "Si", "Si", "Si", "Si", "Ge", "Si", "Si", "Si", "Si"], "positions_A": [[-0.001, 0.001, 0.67], [1.926, -0.003, 2.029], [1.93, 1.931, 3.38], [0.0, 1.931, 4.735], [-0.0, 0.002, 6.091], [1.93, 0.001, 7.444], [1.93, 1.93, 8.798], [-0.0, 1.93, 10.153], [0.0, 0.0, 11.507], [1.931, 0.001, 12.861], [1.932, 1.93, 14.218], [-0.001, 1.929, 15.57], [-0.001, 3.86, 0.668], [1.926, 3.864, 2.029], [1.927, 5.791, 3.386], [0.0, 5.79, 4.741], [-0.0, 3.859, 6.091], [1.93, 3.86, 7.444], [1.93, 5.791, 8.798], [-0.0, 5.79, 10.152], [0.0, 3.861, 11.507], [1.931, 3.859, 12.861], [1.932, 5.791, 14.213], [-0.001, 5.791, 15.56], [3.861, -0.024, 0.687], [5.794, -0.003, 2.03], [5.79, 1.931, 3.381], [3.86, 1.931, 4.735], [3.86, 0.001, 6.09], [5.79, 0.001, 7.444], [5.79, 1.93, 8.798], [3.86, 1.93, 10.151], [3.86, 0.001, 11.506], [5.789, 0.001, 12.86], [5.789, 1.93, 14.217], [3.861, 1.929, 15.572], [3.861, 3.884, 0.686], [5.794, 3.864, 2.03], [5.794, 5.79, 3.386], [3.86, 5.79, 4.736], [3.86, 3.86, 6.09], [5.79, 3.86, 7.444], [5.79, 5.791, 8.798], [3.86, 5.79, 10.152], [3.86, 3.86, 11.506], [5.789, 3.859, 12.861], [5.788, 5.791, 14.212], [3.861, 5.791, 15.57], [-0.001, -0.006, 16.918], [1.927, 7.714, 18.274], [1.906, 1.935, 19.605], [0.01, 1.933, 20.99], [0.029, 7.718, 22.334], [1.922, 7.713, 23.732], [1.906, 1.93, 25.075], [0.006, 1.934, 26.463], [-0.003, 3.866, 16.915], [1.927, 3.866, 18.264], [1.929, 5.784, 19.635], [0.004, 5.785, 20.993], [0.005, 3.861, 22.356], [1.923, 3.866, 23.733], [1.926, 5.789, 25.103], [0.029, 5.786, 26.488], [3.861, 7.719, 16.927], [5.794, 7.715, 18.279], [5.814, 1.93, 19.623], [3.851, 1.933, 20.991], [3.831, 7.699, 22.362], [5.797, 0.016, 23.71], [5.814, 1.954, 25.096], [3.855, 1.934, 26.466], [3.863, 3.862, 16.924], [5.794, 3.864, 18.279], [5.791, 5.79, 19.645], [3.856, 5.785, 21.0], [3.855, 3.879, 22.383], [5.798, 3.842, 23.712], [5.793, 5.762, 25.126], [3.83, 5.786, 26.49], [0.004, 0.001, 27.824], [1.922, 7.718, 29.196], [1.904, 1.928, 30.54], [-0.003, 1.93, 31.91], [0.01, 3.86, 27.832], [1.922, 3.863, 29.206], [1.924, 5.792, 30.561], [-0.001, 5.791, 31.918], [3.856, 7.701, 27.851], [5.798, 7.712, 29.186], [5.816, 1.93, 30.525], [3.863, 1.929, 31.909], [3.85, 3.88, 27.86], [5.798, 3.869, 29.187], [5.796, 5.791, 30.556], [3.861, 5.791, 31.909]]}, "run_times": ["r²SCAN+rVV10 relaxation of a strained layer in VASP, 2 runs (4 to 32 atoms): 70 to 489 s each on 16 vCPUs (AMD EPYC).", "r²SCAN and HSE06 levels of a strained layer in VASP, 2 runs (4 to 32 atoms): 25 to 466 s each on 16 vCPUs (Intel Xeon).", "r²SCAN levels of a strained layer, without and with spin–orbit coupling, in VASP, 2 runs (4 to 32 atoms): 23 to 240 s each on 16 vCPUs (AMD EPYC).", "r²SCAN relaxation of the superlattice in VASP (96 atoms): 351 s on 60 vCPUs (Intel Xeon)."]}